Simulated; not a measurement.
{"formula": "ZnIn2S4", "space_group": "Fd-3m", "property": "shifts of the vibrations at Γ with pressure", "method": {"name": "harmonic modes at Γ, from force constants by perturbation theory in r²SCAN, in cells with 2% less and more volume, with the shape and atoms relaxed", "program": "The DFT code, with our own scripts for the modes and their slopes", "known_error": "In our tests on 14 insulators without moments, half of 62 measured slopes, all under 10 cm⁻¹ per GPa, were met within 0.4, and nine in ten within 1.1."}, "notes": ["A Grüneisen parameter is −d ln ν/d ln V, and a slope is that times the frequency over the bulk modulus, both at zero pressure and 0 K.", "In our tests, two codes' Grüneisen parameters differed by up to 0.15 for lines above 170 cm⁻¹, and mostly by up to 0.4 for those from 90 to 150, and none under 90 was compared. For a line near 90 cm⁻¹ that pressure softens fast, they were −5.9 and −4.4.", "Polar modes are taken at their transverse frequencies.", "The remaining notes are on the crystal's structure and ground state.", "The gap in r²SCAN is typically 20 to 30% too narrow, by our tests."], "structure": {"origin_choice": 2, "cell": {"a": 10.641}, "sites": [["Zn", "8a", 0.125, 0.125, 0.125], ["In", "16d", 0.5, 0.5, 0.5], ["S", "32e", 0.254, 0.254, 0.254]], "relaxed_in": "r²SCAN", "starting_structure": "a calculated one from the Materials Project"}, "values": {"highest_mode_slope_cm-1_per_GPa": 7.0, "highest_mode_gruneisen_parameter": 1.54, "least_gruneisen_parameter_of_modes_from_50_cm-1": -0.6, "modes": [{"frequency_cm-1": 53, "symmetry": "T2u", "allowed_in": "neither Raman nor infrared", "gruneisen_parameter": -0.6, "slope_cm-1_per_GPa": -0.4, "kinetic_energy_and_motion": "In 87%"}, {"frequency_cm-1": 85, "symmetry": "Eu", "allowed_in": "neither Raman nor infrared", "gruneisen_parameter": 0.7, "slope_cm-1_per_GPa": 0.7, "kinetic_energy_and_motion": "In 93%"}, {"frequency_cm-1": 86, "symmetry": "T1u", "allowed_in": "infrared", "gruneisen_parameter": 0.2, "slope_cm-1_per_GPa": 0.2, "kinetic_energy_and_motion": "In 51%, Zn 37%"}, {"frequency_cm-1": 124, "symmetry": "T2g", "allowed_in": "Raman", "gruneisen_parameter": 1.1, "slope_cm-1_per_GPa": 1.7, "kinetic_energy_and_motion": "Zn 88%"}, {"frequency_cm-1": 187, "symmetry": "T1u", "allowed_in": "infrared", "gruneisen_parameter": 1.51, "slope_cm-1_per_GPa": 3.6, "kinetic_energy_and_motion": "In 53%, Zn 43%"}, {"frequency_cm-1": 189, "symmetry": "T1g", "allowed_in": "neither Raman nor infrared", "gruneisen_parameter": 1.25, "slope_cm-1_per_GPa": 3.0, "kinetic_energy_and_motion": "S 100%"}, {"frequency_cm-1": 190, "symmetry": "Eg", "allowed_in": "Raman", "gruneisen_parameter": 1.09, "slope_cm-1_per_GPa": 2.6, "kinetic_energy_and_motion": "S 100%"}, {"frequency_cm-1": 194, "symmetry": "A2u", "allowed_in": "neither Raman nor infrared", "gruneisen_parameter": 0.78, "slope_cm-1_per_GPa": 1.9, "kinetic_energy_and_motion": "In 96%"}, {"frequency_cm-1": 216, "symmetry": "T1u", "allowed_in": "infrared", "gruneisen_parameter": 1.47, "slope_cm-1_per_GPa": 4.0, "kinetic_energy_and_motion": "S 70%, In 29%"}, {"frequency_cm-1": 238, "symmetry": "T2g", "allowed_in": "Raman", "gruneisen_parameter": 2.38, "slope_cm-1_per_GPa": 7.2, "kinetic_energy_and_motion": "S 90%; stretches Zn–S"}, {"frequency_cm-1": 242, "symmetry": "T2u", "allowed_in": "neither Raman nor infrared", "gruneisen_parameter": 1.39, "slope_cm-1_per_GPa": 4.3, "kinetic_energy_and_motion": "S 87%"}, {"frequency_cm-1": 288, "symmetry": "Eu", "allowed_in": "neither Raman nor infrared", "gruneisen_parameter": 1.24, "slope_cm-1_per_GPa": 4.5, "kinetic_energy_and_motion": "S 93%"}, {"frequency_cm-1": 290, "symmetry": "T1u", "allowed_in": "infrared", "gruneisen_parameter": 2.16, "slope_cm-1_per_GPa": 8.0, "kinetic_energy_and_motion": "S 85%; stretches Zn–S"}, {"frequency_cm-1": 302, "symmetry": "T2g", "allowed_in": "Raman", "gruneisen_parameter": 1.46, "slope_cm-1_per_GPa": 5.6, "kinetic_energy_and_motion": "S 98%"}, {"frequency_cm-1": 352, "symmetry": "A2u", "allowed_in": "neither Raman nor infrared", "gruneisen_parameter": 1.63, "slope_cm-1_per_GPa": 7.3, "kinetic_energy_and_motion": "S 96%; stretches Zn–S"}, {"frequency_cm-1": 357, "symmetry": "A1g", "allowed_in": "Raman", "gruneisen_parameter": 1.54, "slope_cm-1_per_GPa": 7.0, "kinetic_energy_and_motion": "S 100%; stretches Zn–S"}], "bulk_modulus_GPa": 79}, "ground_state": {"method": "r²SCAN", "program": "dft", "energy_above_hull_meV_per_atom": 0, "magnetic_order": "none"}, "notes_on_the_results": {"notes": ["A separate calculation of its harmonic spectrum, by frozen waves, found no imaginary mode at its own wavevectors."]}, "run_times": {"this_property": ["r²SCAN relaxation in a fixed cell, 3 runs (14 atoms, 5×5×5 k-mesh): from 11 s to 15 s (both of those: 3 steps) on 4 vCPUs (AMD EPYC), summing to 39 s.", "r²SCAN DFPT Γ-point phonons with their ground state, 3 runs (14 atoms, 4×4×4 k-mesh): 27 to 28 s each on 16 vCPUs (AMD EPYC), summing to 83 s.", "Together these used 25 vCPU-minutes."]}}